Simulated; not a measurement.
{"formula": "MnPd2Au3", "space_group": "Fddd", "property": "relaxed structure and formation energy", "method": {"name": "r²SCAN", "program": "our DFT code", "known_error": "On magnetic metals in our tests, it missed measured formation enthalpies by 0.08 eV per atom and volumes by 2% on average. Its competing phases and elements may have used any of our builds. Put on one zero, their energies agreed within 0.13 meV per atom in nine of ten, but about one magnetic run in fifty ended in another state."}, "notes": ["A learned potential took the relaxation's first steps, and DFT finished it. No distortion of lower symmetry was looked for, except any that an order of spins or orbitals brings, so the crystal may be unstable against one.", "The values with spin–orbit coupling rest on a further run, with no atom moved and the spins started along c. All the others leave it out. In our tests on six compounds, our DFT code and VASP differed by 0.01 eV per atom on average in the coupling's effect on the formation energy.", "The hull is built from a list of measured and predicted phases of these elements, in the same method. Most of those were relaxed by a learned potential and then loosely by DFT, which in a few left the potential's cell as it was.", "In our tests the cohesive energies of 22 transition metals missed by 0.4 eV per atom on average, and a compound carries its elements' errors in proportion.", "The states at the Fermi level are averaged over about 0.1 eV.", "A label such as Au1 counts that element's sites, in the structure's order.", "The formation energy is relative to antiferromagnetic δ-Mn (lower in r²SCAN than its usual form), fcc Pd (ferromagnetic in r²SCAN, unlike the real metal; the moments lower that metal by about 10 meV per Pd atom) and fcc Au.", "Our list of phases has no other structure of this formula, so none was compared.", "r²SCAN can give a metal moments that are too large, or that the real one lacks, and can choose the wrong order."], "structure": {"origin_choice": 2, "cell": {"a": 5.679, "b": 8.03, "c": 17.104}, "sites": [["Mn", "8a", 0.125, 0.125, 0.125], ["Pd", "16g", 0.125, 0.125, 0.2924], ["Au", "8b", 0.125, 0.125, 0.625], ["Au", "16g", 0.125, 0.125, 0.4575]], "relaxed_in": "r²SCAN", "before_relaxation": {"source": "a calculated one from the Alexandria database", "space_group": "Fddd", "origin_choice": 2, "cell": {"a": 5.703, "b": 8.159, "c": 17.166}, "sites": [["Mn", "8a", 0.125, 0.125, 0.125], ["Pd", "16g", 0.125, 0.125, 0.2917], ["Au", "8b", 0.125, 0.125, 0.625], ["Au", "16g", 0.125, 0.125, 0.4571]]}}, "values": {"formation_energy_eV_per_atom": -0.247, "energy_above_hull_meV_per_atom": 48, "cohesive_energy_eV_per_atom": 3.86, "band_gap_eV": 0.0, "states_at_fermi_level_per_eV_per_atom": 0.32, "unenhanced_sommerfeld_coefficient_mJ_per_K2_per_mol_of_atoms": 0.75, "density_g_per_cm3": 14.62, "volume_Å3_per_atom": 16.25, "magnetic_order": "antiferromagnetic", "kind_of_order_is_decided_in_this_method": true, "net_moment_μB_per_formula_unit": 0.0, "formation_energy_with_spin_orbit_eV_per_atom": -0.257, "band_gap_with_spin_orbit_eV": 0.0, "states_at_fermi_level_with_spin_orbit_per_eV_per_atom": 0.32, "dimensions_of_bonding": 3, "is_polar": false, "nearest_neighbours_Å": {"Pd–Au": 2.82, "Au–Au": 2.83, "Mn–Au": 2.83}, "neighbours": {"Mn": "6 Au (4 at 2.83 and 2 at 2.84 Å) and 6 Pd (4 at 2.84 and 2 at 2.86 Å) [cuboctahedron]", "Pd": "7 Au (1 at 2.82, 4 at 2.84 and 2 at 2.86 Å), 3 Mn (2 at 2.84 and 1 at 2.86 Å) and 2 Pd at 2.85 Å [cuboctahedron]", "Au1": "6 Au (4 at 2.83 and 2 at 2.87 Å), 4 Pd at 2.84 Å and 2 Mn at 2.84 Å [cuboctahedron]", "Au2": "5 Pd (1 at 2.82, 2 at 2.84 and 2 at 2.86 Å), 2 Mn at 2.83 Å and 5 Au (2 at 2.83, 2 at 2.86 and 1 at 2.87 Å) [cuboctahedron]"}, "lowest_mixture_of_other_formulas": [{"formula": "Mn2Pd3Au3", "space_group": "Cmmm", "share_of_atoms": 0.615, "formation_energy_eV_per_atom": -0.396, "structure_is_from": "our own calculations"}, {"formula": "Pd3Au8", "space_group": "C2/m", "share_of_atoms": 0.282, "formation_energy_eV_per_atom": -0.099, "structure_is_from": "Alexandria"}, {"formula": "MnPd2Au5", "space_group": "Pbam", "share_of_atoms": 0.103, "formation_energy_eV_per_atom": -0.232, "structure_is_from": "OQMD"}], "energy_above_that_mixture_meV_per_atom": 48}, "run_times": {"relaxation_and_ground_state": ["The learned potential PET-OMat, first guess at the structure, which DFT may not use (12 atoms): 11 s on 4 vCPUs (Intel Xeon).", "Our DFT code, r²SCAN single point, 4 runs (12 atoms, spin-polarised): from 15 s (48 k-points) to 32 s (144 k-points, light settings) on 4 vCPUs (AMD EPYC), summing to 98 s.", "Our DFT code, r²SCAN single point, 7 runs (spin-polarised): from 19 s (24 atoms, 72 k-points, light settings) to 45 s (24 atoms, 216 k-points) on 16 vCPUs, summing to 3.4 min.", "Our DFT code, r²SCAN relaxation, 2 runs (spin-polarised): 19 s (12 atoms, 189 k-points, 5 steps) and 62 s (24 atoms, 216 k-points, 6 steps) on 16 vCPUs (AMD EPYC).", "Our DFT code, r²SCAN single point with band energies (24 atoms, 216 k-points, bands at 192 k-points, spin-polarised): 2.4 min on 16 vCPUs (AMD EPYC).", "Our DFT code, r²SCAN single point with density of states (24 atoms, 48 k-points, 384-point k-mesh for the density of states, spin-polarised): 58 s on 16 vCPUs (AMD EPYC).", "Our DFT code, r²SCAN+SOC single point with density of states (24 atoms, 48 k-points, 384-point k-mesh for the density of states): 3.7 min on 16 vCPUs (AMD EPYC).", "Together these used 3.3 vCPU-hours."]}}